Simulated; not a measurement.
{"material": "amorphous Si₆₀Al₂₉Zn₁₁ oxide", "family": "silicate glasses and oxynitrides", "design": {"base": "Si", "second": "Al", "second_percent": 29, "third": "Zn", "third_percent": 11, "fourth": null, "fourth_percent": 0, "nitrogen": 0}, "nominal_atomic_percent": {"Al": 10.56, "O": 63.57, "Si": 21.86, "Zn": 4.01}, "method": "One cell of this glass, which learned potentials quenched from the melt and DFT then relaxed. One cell's values scatter about the glass's. Springs kept the hot anions from pairing. So fast a quench leaves more disorder than a real glass has, and the composition may really crystallise or unmix. VASP then calculated the cells in r²SCAN+rVV10 at one k-point, without spin. A cell counts as relaxed if no force is over 0.15 eV/Å. A learned potential proposes how the ions follow a strain or a field, and directions in which it slides are pinned. That can leave one cell's modulus a fifth too high. The moduli are Voigt's averages, an upper bound. Neighbours are counted within 1.32 times the cation's usual distance to its three nearest anions, and their means are over the cations. The mean bond length averages each kind of bond's median. The formation energy is from the elements' crystals and molecules, whose runs had their own cutoff and k-meshes, with no correction. The electrons' responses are plain r²SCAN's. The spectrum is of independent electrons on a finer mesh, with the empty bands raised by HSE06's shift. Tauc's line is fitted where α is 30,000 to 200,000 per cm, and no gap is given where it ends well below the cells' lowest transitions. The index is at 633 nm, from ε∞ in a finite field, with that spectrum's dispersion.", "check_against_measurements": {"summary": "Against measurements on dense films and bulk glasses of oxides and oxynitrides, this method's mean error, and its root-mean-square error in a change, were: density 1% low and 5% (45 cases); Young's modulus 18% low and 21% (29 cases); index 1% high and 3% (34 cases); dielectric constant κ 3% low and 37% (76 cases); Tauc gap 13% low and 23% (31 cases, and 1 with no value). Over amorphous materials of all sorts, they were 1% high and 2% for 50 bond lengths, and 1% high and 13% for 53 coordination numbers. No formation energy or thermal conductivity was compared.", "properties": {"density": {"bar": "met", "least_change_taken_as_resolved": "12%"}, "Young's modulus": {"bar": "missed, with an error in a change of 21% (23% among films), against a bar of 11% and 64% for predicting no change", "least_change_taken_as_resolved": "26%"}, "refractive index": {"bar": "missed, with an error in a change of 4.1% among films, against a bar of 3.5% and 19% for predicting no change", "least_change_taken_as_resolved": "7%"}, "dielectric constant κ": {"bar": "missed, with an error in a change of 37% (45% among films), against a bar of 15% and 90% for predicting no change", "least_change_taken_as_resolved": "57%"}, "Tauc gap": {"bar": "missed, with an error in a change of 23%, against a bar of 9% and 39% for predicting no change", "least_change_taken_as_resolved": "26%"}, "mean bond length": {"bar": "missed, with an error in a change of 2.7% among films, against a bar of 2% and 22% for predicting no change", "least_change_taken_as_resolved": "4%"}, "mean coordination number": {"bar": "missed, with an error in a change of 13% (15% among films), against a bar of 10% and 69% for predicting no change", "least_change_taken_as_resolved": "17%"}}}, "atoms_in_the_cell": {"Al": 10, "O": 61, "Si": 21, "Zn": 4}, "density_g_per_cm3": 2.673, "youngs_modulus_gpa": 71.525, "mean_coordination": 3.971, "mean_bond_length_angstrom": 1.701, "formation_energy_ev_per_atom": -2.888, "static_dielectric_constant": 5.578, "refractive_index": 1.546, "tauc_gap_ev": 5.43, "bulk_modulus_gpa": 56.192, "shear_modulus_gpa": 27.769, "electronic_dielectric_constant": 2.36, "hse06_gap_between_levels_at_gamma_ev": 5.221, "failures": [], "structure_from_the_learned_potential": {"cubic_cell_side_angstrom": 10.959, "positions_angstrom": {"Al": [[3.927, 6.701, 9.735], [4.702, 5.325, 6.78], [1.678, 0.392, 1.441], [7.866, 1.952, 1.288], [3.642, 8.99, 3.716], [1.269, 9.972, 4.085], [6.96, 7.275, 10.917], [6.147, 2.348, 4.123], [3.012, 1.38, 4.135], [10.662, 5.984, 5.949]], "O": [[6.988, 8.934, 0.447], [10.361, 3.124, 3.964], [10.253, 2.207, 6.386], [3.078, 3.551, 0.571], [3.339, 8.331, 9.729], [4.66, 6.648, 8.058], [3.412, 5.055, 9.518], [1.398, 1.626, 4.819], [0.437, 10.699, 2.58], [9.316, 8.906, 5.481], [2.178, 2.614, 9.176], [6.381, 8.513, 7.147], [0.806, 8.859, 9.979], [8.527, 0.555, 7.407], [7.036, 8.126, 4.623], [4.394, 8.434, 2.26], [2.899, 10.626, 3.771], [10.9, 7.066, 1.264], [3.488, 3.879, 3.242], [0.168, 1.009, 8.526], [7.634, 0.486, 0.126], [7.255, 2.184, 5.534], [9.064, 4.937, 9.657], [4.706, 2.71, 9.631], [2.783, 6.676, 1.039], [6.821, 1.935, 2.62], [0.505, 5.382, 4.529], [6.615, 10.599, 5.754], [8.874, 10.121, 2.013], [1.123, 4.192, 2.161], [4.025, 5.584, 5.218], [6.21, 1.391, 7.874], [9.943, 7.211, 9.116], [10.282, 9.456, 7.873], [4.628, 8.915, 5.128], [5.185, 6.8, 0.177], [0.667, 10.057, 5.676], [0.37, 7.508, 6.375], [6.448, 5.871, 6.706], [9.814, 0.671, 4.242], [8.906, 6.274, 5.294], [9.28, 9.577, 10.301], [10.408, 5.133, 7.422], [2.326, 9.824, 0.802], [4.878, 5.937, 2.653], [2.433, 10.864, 9.308], [6.893, 3.811, 8.63], [9.678, 5.124, 2.506], [7.666, 3.173, 0.087], [0.707, 5.242, 9.766], [1.008, 1.214, 0.096], [6.026, 4.202, 4.217], [4.727, 3.646, 7.175], [2.465, 1.757, 2.358], [1.921, 8.404, 3.586], [9.541, 1.63, 1.745], [8.207, 6.558, 0.903], [9.181, 7.656, 3.117], [7.025, 7.007, 9.204], [9.014, 2.396, 8.933], [4.588, 1.778, 4.572]], "Si": [[10.767, 1.868, 4.884], [8.612, 7.768, 4.605], [7.15, 0.94, 6.508], [1.447, 1.204, 9.513], [8.2, 9.939, 0.527], [3.304, 3.521, 9.917], [9.836, 1.567, 7.78], [10.692, 8.964, 6.381], [2.299, 9.459, 10.132], [2.542, 3.366, 2.049], [4.298, 6.999, 1.581], [9.453, 6.623, 1.883], [5.586, 2.917, 8.294], [8.168, 3.657, 9.632], [10.907, 4.49, 3.341], [9.812, 0.349, 2.637], [6.271, 7.065, 7.83], [6.124, 9.048, 5.629], [10.302, 8.747, 9.325], [4.571, 4.93, 3.867], [10.359, 5.634, 8.955]], "Zn": [[1.129, 5.655, 0.523], [7.569, 0.808, 9.266], [7.391, 5.114, 5.208], [1.506, 8.116, 1.743]]}}, "structure_relaxed_by_dft": {"cubic_cell_side_angstrom": 10.921, "positions_angstrom": {"Al": [[3.939, 6.686, 9.639], [4.71, 5.336, 6.718], [1.685, 0.388, 1.463], [7.821, 1.938, 1.298], [3.611, 8.95, 3.721], [1.26, 9.974, 4.115], [6.913, 7.245, 10.882], [6.127, 2.345, 4.123], [3.013, 1.382, 4.137], [10.634, 5.979, 5.916]], "O": [[6.923, 8.883, 0.517], [10.307, 3.142, 4.006], [10.234, 2.197, 6.41], [3.049, 3.55, 0.545], [3.281, 8.278, 9.692], [4.676, 6.662, 7.985], [3.416, 5.049, 9.445], [1.393, 1.626, 4.801], [0.436, 10.686, 2.605], [9.322, 8.889, 5.392], [2.154, 2.606, 9.115], [6.425, 8.501, 7.092], [0.769, 8.891, 9.926], [8.487, 0.54, 7.382], [7.018, 8.119, 4.562], [4.352, 8.398, 2.263], [2.898, 10.595, 3.771], [10.857, 7.017, 1.211], [3.502, 3.897, 3.202], [0.154, 0.951, 8.539], [7.587, 0.474, 0.148], [7.252, 2.221, 5.529], [9.051, 4.894, 9.635], [4.679, 2.694, 9.582], [2.742, 6.62, 1.108], [6.785, 1.877, 2.632], [0.526, 5.398, 4.491], [6.6, 10.59, 5.683], [8.837, 10.092, 2.039], [1.11, 4.149, 2.156], [4.06, 5.626, 5.151], [6.175, 1.384, 7.832], [9.934, 7.156, 9.101], [10.144, 9.406, 7.844], [4.605, 8.881, 5.125], [5.137, 6.792, 0.14], [0.68, 10.056, 5.719], [0.374, 7.493, 6.389], [6.472, 5.846, 6.672], [9.763, 0.682, 4.262], [8.895, 6.267, 5.256], [9.195, 9.494, 10.294], [10.355, 5.099, 7.369], [2.296, 9.773, 0.821], [4.943, 5.912, 2.585], [2.46, 10.837, 9.298], [6.871, 3.797, 8.595], [9.637, 5.086, 2.486], [7.6, 3.156, 0.103], [0.735, 5.167, 9.696], [1.023, 1.222, 0.122], [6.039, 4.186, 4.178], [4.716, 3.659, 7.121], [2.484, 1.75, 2.361], [1.88, 8.388, 3.625], [9.501, 1.643, 1.755], [8.156, 6.491, 0.873], [9.146, 7.62, 3.054], [7.026, 7.013, 9.169], [8.97, 2.357, 8.937], [4.573, 1.799, 4.604]], "Si": [[10.726, 1.873, 4.9], [8.59, 7.745, 4.544], [7.131, 0.951, 6.473], [1.446, 1.197, 9.496], [8.139, 9.888, 0.566], [3.279, 3.518, 9.854], [9.797, 1.531, 7.786], [10.644, 8.945, 6.369], [2.275, 9.43, 10.111], [2.544, 3.356, 2.033], [4.273, 6.971, 1.563], [9.413, 6.571, 1.837], [5.557, 2.916, 8.244], [8.129, 3.633, 9.616], [10.872, 4.476, 3.329], [9.771, 0.363, 2.654], [6.297, 7.055, 7.779], [6.114, 9.033, 5.581], [10.227, 8.706, 9.3], [4.604, 4.936, 3.814], [10.335, 5.583, 8.91]], "Zn": [[1.152, 5.609, 0.489], [7.501, 0.795, 9.251], [7.428, 5.032, 5.21], [1.465, 8.065, 1.786]]}}, "run_times": ["melt and quench on the learned potential PET-MAD-S 1.6 (with VASP's single points, to correct its pressure), 6 runs (96 to 104 atoms): 3,369 to 7,773 s each on 4 vCPUs (AMD EPYC, Intel Xeon).", "r²SCAN+rVV10 relaxation in VASP, 6 runs (96 to 104 atoms): 525 to 1,371 s each on 16 vCPUs (AMD EPYC, Intel Xeon).", "r²SCAN response to a field in VASP, 4 runs (96 to 104 atoms): 1,033 to 1,307 s each on 16 vCPUs (AMD EPYC).", "r²SCAN response to a field in VASP (again, by damped steps, as the Born charges had missed their sum rule), 3 runs (96 to 104 atoms): 1,748 to 2,086 s each on 16 vCPUs (AMD EPYC).", "r²SCAN+rVV10 force constants in VASP, 4 runs (96 to 104 atoms): 772 to 1,143 s each on 16 vCPUs (AMD EPYC).", "r²SCAN+rVV10 elastic constants in VASP, 6 runs (96 to 104 atoms): 1,312 to 1,865 s each on 16 vCPUs (AMD EPYC, Intel Xeon).", "HSE06 levels in VASP, 4 runs (96 to 104 atoms): 100 to 206 s each on 16 vCPUs (AMD EPYC, Intel Xeon).", "r²SCAN optical spectrum in VASP, 4 runs (96 to 104 atoms): 429 to 729 s each on 16 vCPUs (AMD EPYC)."]}